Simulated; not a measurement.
{"formula": "MgHfPt2Sb2", "space_group": "I-42d", "property": "Seebeck coefficient against doping and temperature", "of": {"carriers": "electrons"}, "method": {"name": "Boltzmann equation at a constant relaxation time, on HSE06's bands with spin–orbit coupling, as our own script fitted them to its levels and r²SCAN's", "program": "The DFT code and BoltzTraP2 26.3.1", "known_error": "In our tests on five undoped semimetals at 300 K, it had the wrong sign in two, and missed the measured coefficients by 8 to 79 μV/K, while it gave another, Fe₂VAl, a false gap of about 1 eV. In later tests with the DFT code on ScAs and WSi₂, whose bands overlap by over 1 eV, it had the right signs, and missed their small coefficients by up to 7 μV/K. In our tests on 16 doped crystals with gaps under 1 eV in r²SCAN, it missed 66 measured coefficients by 20 μV/K in the median, and nine in ten by under 70."}, "notes": ["BoltzTraP2 interpolated the bands from 107 k-points that symmetry leaves distinct, and misses further points near the edges by about 5 meV.", "In an intermetallic compound of a transition metal, HSE06 can make the gap far too wide.", "Each mass is that of one parabolic band with as many electrons and the same conductivity or Seebeck coefficient. Those are of the electrons alone, and count the undoped crystal's own among them.", "The values without an axis are for grains of all orientations side by side.", "While one sign of carrier conducts, the coefficient depends on how the relaxation time changes with energy, and not on its length. The second set of values has scattering in proportion to the density of states, which in doped crystals missed measurements by more, nearly always falling short, and sometimes had the wrong sign.", "Doping only moves the Fermi level in the static crystal's bands, which is crude at 10²¹ per cm³. Phonon drag and polarons are left out, and whether the crystal can be so doped or so heated isn't calculated."], "caution": "Some of these results are doubtful; see the notes after them.", "structure": {"cell": {"a": 6.331, "c": 12.707}, "sites": [["Mg", "4a", 0, 0, 0], ["Hf", "4b", 0, 0, 0.5], ["Pt", "8d", 0.2638, 0.25, 0.125], ["Sb", "8c", 0, 0, 0.2447]], "relaxed_in": "r²SCAN", "starting_structure": "a calculated one from the Open Quantum Materials Database"}, "values": {"net_doping_per_cm3": [1e+18, 1e+19, 1e+20, 1e+21], "seebeck_coefficient_microvolt_per_K": {"300 K": [-158, -73, -42, null], "600 K": [-55, -136, -85, null], "900 K": [11, -90, -130, null]}, "seebeck_coefficient_with_scattering_by_density_of_states_microvolt_per_K": {"300 K": [-76, 6, 9, null], "600 K": [-68, -25, 19, null], "900 K": [-43, -37, 16, null]}, "seebeck_coefficient_by_axis_microvolt_per_K": {"a": {"300 K": [-173, -81, -46, null], "600 K": [-52, -149, -95, null], "900 K": [21, -95, -148, null]}, "c": {"300 K": [-147, -66, -35, null], "600 K": [-57, -122, -69, null], "900 K": [-3, -84, -103, null]}}, "conductivity_over_relaxation_time_1e18_per_ohm_m_s": {"300 K": [0.29, 1.5, 6.2, null], "600 K": [0.56, 1.3, 5.9, null], "900 K": [1.3, 1.5, 5.4, null]}, "conductivity_over_relaxation_time_by_axis_1e18_per_ohm_m_s": {"a": {"300 K": [0.19, 1.2, 5.5, null], "600 K": [0.42, 1.0, 5.3, null], "900 K": [1.1, 1.2, 5.0, null]}, "c": {"300 K": [0.48, 2.2, 7.6, null], "600 K": [0.84, 1.8, 7.1, null], "900 K": [1.7, 2.0, 6.3, null]}}, "undoped_seebeck_coefficient_microvolt_per_K": {"300 K": -44, "600 K": -8, "900 K": 25}, "undoped_seebeck_coefficient_with_scattering_by_density_of_states_microvolt_per_K": {"300 K": -112, "600 K": -68, "900 K": -43}, "undoped_seebeck_coefficient_by_axis_microvolt_per_K": {"a": {"300 K": -64, "600 K": 2, "900 K": 37}, "c": {"300 K": -31, "600 K": -18, "900 K": 9}}, "undoped_conductivity_over_relaxation_time_1e18_per_ohm_m_s": {"300 K": 0.1, "600 K": 0.53, "900 K": 1.3}, "undoped_conductivity_over_relaxation_time_by_axis_1e18_per_ohm_m_s": {"a": {"300 K": 0.062, "600 K": 0.39, "900 K": 1.1}, "c": {"300 K": 0.18, "600 K": 0.8, "900 K": 1.7}}, "undoped_carriers_of_each_sign_per_cm3": {"300 K": 2e+17, "600 K": 2e+18, "900 K": 7.2e+18}, "fermi_level_above_the_conduction_band_bottom_eV": {"300 K": [0.03, 0.14, 0.34, null], "600 K": [0.01, 0.11, 0.32, null], "900 K": [0.01, 0.07, 0.28, null]}, "conductivity_mass_in_electron_masses": {"300 K": [0.1, 0.18, 0.46, null], "600 K": [0.18, 0.23, 0.48, null], "900 K": [0.3, 0.32, 0.52, null]}, "seebeck_mass_in_electron_masses": {"300 K": [0.076, 0.12, 0.3, null], "600 K": [0.12, 0.15, 0.32, null], "900 K": [0.19, 0.21, 0.37, null]}, "highest_power_factor_over_relaxation_time_1e10_W_per_m_K2_s": {"300 K": 1.5, "600 K": 7.4, "900 K": 19}, "doping_at_that_power_factor_per_cm3": {"300 K": 3e+20, "600 K": 4e+20, "900 K": 5e+20}, "seebeck_coefficient_at_that_power_factor_microvolt_per_K": {"300 K": -34, "600 K": -71, "900 K": -107}, "with_a_coefficient_of_at_least_100_microvolt_per_K": {"highest_power_factor_over_relaxation_time_1e10_W_per_m_K2_s": {"300 K": 0.86, "600 K": 3.4}, "doping_at_that_power_factor_per_cm3": {"300 K": 3e+18, "600 K": 4e+19}, "seebeck_coefficient_at_that_power_factor_microvolt_per_K": {"300 K": -110, "600 K": -101}}, "gap_of_these_bands_eV": 0.07}, "ground_state": {"method": "r²SCAN", "program": "dft", "energy_above_hull_meV_per_atom": 0, "magnetic_order": "none"}, "notes_on_the_results": {"notes": ["The bands are r²SCAN's, corrected by a fit to HSE06's own levels at 47 k-points. Near the edges the fit misses a point that is left out of it by about 10 meV, on average.", "The bands have a gap of 0.07 eV, against a gap of 0.04 eV in r²SCAN with spin–orbit coupling. A narrow gap or an overlap can change much with the method, and these results with it. HSE06 was made self-consistent on a thin k-mesh, which can widen a narrow gap by about 0.05 eV.", "Within 0.3 eV of their bottom, the conduction bands have minima at Γ (one valley).", "If the real crystal has a gap, even HSE06 may leave it too narrow or closed, since the structure was relaxed without one, which can move the bonds that set it.", "The undoped crystal's own electrons and holes change the coefficient by 10 μV/K or more up to 10¹⁸ per cm³ at 300 K, up to 10¹⁹ at 600 K and up to 10¹⁹ at 900 K, and the second set's often at heavier doping and lower temperature too. Those values, of which some even have their sign reversed, hang on the gap, and on giving electrons and holes the same relaxation time.", "The undoped values hang on the gap, and the coefficient above all on the assumption that electrons and holes have the same relaxation time. At 900 K the two sets disagree even in its sign, so the bands alone don't settle it.", "A null Seebeck coefficient at one doping is where the Fermi level would lie over 0.5 eV beyond the gap, which wasn't calculated.", "The highest power factor is sought among the dopings of 10¹⁷ to 10²¹ per cm³ that give the coefficient the carriers' own sign, and leave the Fermi level within 0.5 eV of the gap. At 300, 600 and 900 K it is still rising at one of those limits. At 300 and 600 K its coefficient is under 100 μV/K in size, so the carriers' own conduction of heat would leave a poor thermoelectric.", "The remaining notes are on the crystal's structure and ground state.", "The ground state's bands, in r²SCAN, touch or overlap only slightly, and that functional can close a real gap."]}, "run_times": {"this_property": ["r²SCAN+SOC single point with band energies, 5 runs (12 atoms, 200 k-points): from 21 s (bands at 5 k-points) to 76 s (bands at 70 k-points) on 16 vCPUs (AMD EPYC), summing to 3.4 min.", "Gaussian-process model of a hybrid's correction to the bands, 4 runs: 1 to 2 s each on 4 vCPUs (AMD EPYC), summing to 5 s.", "HSE06+SOC single point with band energies, 6 runs (12 atoms, 16 k-points, light settings): from 63 s to 2.4 min (both of those: bands at 6 k-points) on 32 vCPUs, summing to 9.2 min.", "BoltzTraP2, band interpolation and Boltzmann transport (12 atoms, 12 bands, 107 irreducible k-points): 8 s on 4 vCPUs (AMD EPYC).", "BoltzTraP2, band interpolation and search for valleys (12 atoms, 12 bands, 107 irreducible k-points): 6 s on 4 vCPUs (AMD EPYC).", "Together these used 5.8 vCPU-hours."]}}